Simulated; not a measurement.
{"material": "amorphous SiO₂/largely crystalline HfO₂ with an oxide layer of 75% Ca and 25% Mg", "family": "dipole layers between amorphous silica and largely crystalline hafnia", "design": {"dopant": "Ca", "codopant": "Mg", "share": 25}, "added_cations_1e14_per_cm2": {"Ca": 5.44, "Mg": 1.81}, "method": "Learned potentials made this structure. NEP89 quenched the two films, and PET-MAD relaxed them, and then, with every mass set to 25 u, melted the middle of the stack at 5000 K, held it at 3200 K for 4.5 ps, cooled it to 1400 K in 9 ps and then to 100 K, and relaxed it. r²SCAN at 500 eV (PAW, Γ point, dipole correction) then relaxed it for up to 12 steps, towards 0.12 eV/Å. Atoms tagged 0 stayed where the potentials put them, and those tagged 2 moved as one body. The undoped stacks' and crystalline oxides' values were calculated beforehand in the DFT code, with the same PAW files. A threshold shift is the vacuum step of a blank, which is the same stack with a layer of HfO₂, less this stack's.", "check_against_measurements": "This method missed its check: for six elements, differences between mean shifts were 0.32 V off, where 0.25 was allowed and predicting no change gives 0.44. That supports a large change's direction, and not its size. The other quantities are unchecked. No measured shift was compared for Ca.", "limits": "There is no silicon channel, gate metal or fixed charge, and the layer was put at the interface by hand. The potentials have no explicit long-range electrostatics. PET-MAD's energies favour large dipoles more than r²SCAN's do, so it probably exaggerates differences between layers. The slab's free faces can set its gap. The melt's height is fixed by an assumed volume for each oxide, which the added thickness mostly repeats.", "note": "This is one small glass. Its step scatters from glass to glass by 0.6 to 1.2 V, depending on the layer, so only the mean of many is a prediction. A state's shares are as the DFT code divides it among the atoms, and another division would give other shares.", "zero_of_the_shifts": "The blank only adds HfO₂ to HfO₂, which should shift nothing, yet its vacuum step lies 0.26 ± 0.05 V from that of the stack with no layer, for an unknown cause. So the zero of these shifts is unsure by about that much, and those from the blank were mostly more negative than the measured ones.", "threshold_shift_of_all_cells_V": {"mean": -0.756, "standard_error": 0.079, "cells": 127, "mean_from_the_stack_with_no_layer": -0.495}, "r2SCAN": {"vacuum_step_hafnia_less_silica_eV": -0.024, "slab_gap_eV": 3.478, "highest_filled_state_shares": {"O": 0.94, "Si": 0.0, "Hf": 0.03, "Ca": 0.02, "Mg": 0.01}, "lowest_empty_state_shares": {"O": 0.6, "Si": 0.38, "Hf": 0.0, "Ca": 0.01, "Mg": 0.0}, "threshold_shift_V": -1.358, "largest_force_left_eV_per_angstrom": 0.169, "dopants": {"Ca": {"effective_coordination_number": 4.9, "oxygen_bond_angstrom": 2.294, "share_of_its_oxygens_on_Si": 0.39, "share_of_its_oxygens_on_Hf": 0.65}, "Mg": {"effective_coordination_number": 3.9, "oxygen_bond_angstrom": 2.007, "share_of_its_oxygens_on_Si": 0.62, "share_of_its_oxygens_on_Hf": 0.38}}, "Si_O_Si_bridges": 41, "oxygens_on_one_Si": 12, "O_O_bonds": 0}, "structure_from_the_learned_potentials": {"cell_angstrom": [10.5, 10.5, 29.0], "elements": "O O O O O O O O Si O Si O O O Si O Si O O Si O Si O O Si Si Si O O O Si O O O Si O Si O O O Si O O O O O O O O Si Si Si Si O Si O O O O Si O O Si O Si O Si O O O Si Si Hf O O Hf Hf O O O O Hf O O O O O Hf O Hf O O O O Hf O O Hf O Hf O Hf O O O O O O Hf O O O O Hf Hf Hf O Hf O O Hf O O O Hf O Hf O O O Hf Hf O O Hf O Hf O O O Hf O Hf O Ca Mg O O O O Ca O Mg Ca Ca O Ca Ca O O", "tags": "0010101011011011001010000001111001010101011010001010001011110011101010112121222212122121111211212112121222112222121121221121221221221121111212111111111111111111", "positions_angstrom": [[5.346, 7.885, 5.774], [6.791, 5.822, 6.174], [6.966, 10.278, 10.936], [0.037, 2.566, 6.99], [5.441, 3.384, 11.835], [3.437, 4.273, 8.409], [8.13, 3.068, 11.818], [1.665, 0.792, 6.021], [3.589, 8.582, 13.221], [6.304, 7.806, 10.212], [1.586, 2.216, 6.784], [7.092, 4.727, 10.033], [9.778, 8.672, 10.981], [2.336, 8.826, 7.52], [7.627, 0.755, 9.813], [2.21, 4.954, 12.687], [7.77, 0.373, 6.622], [4.191, 5.452, 6.15], [6.779, 2.106, 9.972], [1.474, 7.513, 7.996], [4.829, 0.786, 12.135], [8.383, 5.905, 6.444], [7.542, 0.557, 8.218], [5.347, 9.317, 7.97], [9.937, 8.491, 6.234], [5.214, 8.133, 9.085], [2.143, 9.734, 6.159], [0.249, 3.199, 12.251], [5.18, 8.805, 12.422], [3.897, 8.678, 9.875], [10.293, 9.971, 10.379], [5.153, 6.782, 8.169], [8.458, 3.424, 8.309], [2.93, 2.508, 12.46], [2.932, 2.97, 9.224], [1.372, 10.056, 10.058], [5.375, 6.476, 6.572], [7.508, 7.594, 12.643], [8.534, 5.994, 8.069], [2.481, 8.718, 11.995], [9.028, 3.075, 6.811], [6.896, 0.069, 13.664], [9.609, 4.814, 10.404], [8.937, 9.77, 6.323], [9.06, 5.088, 13.069], [9.098, 7.178, 5.697], [3.725, 9.862, 5.718], [1.899, 6.135, 7.217], [9.31, 0.686, 10.046], [8.52, 4.809, 9.179], [6.182, 7.465, 11.804], [2.922, 4.879, 6.978], [5.168, 9.394, 6.341], [10.449, 7.977, 7.688], [10.185, 7.607, 15.502], [0.84, 8.941, 5.455], [5.405, 6.15, 12.203], [1.875, 3.553, 10.303], [9.366, 7.273, 16.857], [1.799, 3.63, 11.938], [6.382, 10.398, 5.908], [2.355, 1.893, 8.17], [2.38, 8.724, 10.391], [4.043, 2.163, 10.05], [6.105, 10.32, 12.357], [8.192, 1.866, 6.114], [4.309, 2.198, 11.646], [2.261, 3.598, 6.186], [1.674, 7.461, 9.613], [8.988, 4.465, 5.959], [9.407, 4.067, 11.906], [6.811, 3.396, 10.932], [4.009, 2.486, 23.12], [0.098, 6.281, 14.7], [2.72, 4.239, 23.49], [5.475, 7.784, 17.434], [1.343, 4.238, 22.02], [0.221, 9.488, 21.724], [8.001, 5.981, 21.53], [7.995, 9.483, 21.529], [4.273, 0.95, 19.55], [4.005, 9.486, 23.121], [6.312, 5.892, 17.841], [5.474, 5.987, 21.722], [5.16, 7.736, 23.541], [6.891, 4.234, 19.98], [2.747, 9.486, 21.538], [5.914, 4.156, 16.64], [1.389, 5.971, 17.959], [0.468, 4.057, 18.088], [7.08, 2.724, 17.685], [7.965, 7.735, 23.482], [7.304, 0.765, 19.747], [1.713, 0.516, 16.297], [1.342, 7.739, 22.022], [9.161, 4.632, 18.797], [2.714, 0.736, 23.492], [3.331, 9.645, 19.51], [1.467, 7.598, 19.978], [4.011, 5.986, 23.118], [9.197, 7.521, 19.455], [6.594, 4.238, 22.015], [4.091, 7.742, 19.4], [10.406, 7.739, 23.545], [5.162, 4.237, 23.543], [2.717, 7.739, 23.494], [1.582, 4.201, 19.915], [4.044, 4.477, 19.116], [9.254, 9.486, 23.113], [2.751, 5.99, 21.537], [0.224, 2.489, 21.724], [5.47, 9.488, 21.725], [4.555, 2.622, 16.9], [9.256, 2.487, 23.114], [2.822, 9.255, 16.224], [0.782, 0.713, 18.098], [5.157, 0.738, 23.545], [3.228, 2.711, 19.462], [7.964, 0.739, 23.478], [10.404, 0.737, 23.542], [0.305, 7.852, 18.292], [6.961, 9.362, 17.66], [7.967, 4.24, 23.491], [6.735, 7.779, 19.855], [6.587, 0.738, 22.013], [7.998, 2.495, 21.53], [8.046, 9.332, 19.334], [0.226, 5.989, 21.729], [10.408, 4.236, 23.544], [1.688, 0.72, 19.895], [1.341, 0.738, 22.02], [9.256, 5.985, 23.116], [7.562, 4.434, 15.548], [6.168, 7.686, 15.632], [6.59, 7.738, 22.012], [3.398, 7.167, 13.887], [2.89, 6.103, 19.431], [1.853, 9.337, 18.192], [9.807, 9.797, 18.35], [2.749, 2.484, 21.538], [7.737, 5.992, 19.357], [5.471, 2.488, 21.724], [8.102, 2.69, 19.312], [9.914, 2.185, 18.496], [2.253, 5.995, 15.587], [9.505, 4.634, 15.036], [4.688, 4.791, 15.071], [9.51, 8.64, 14.504], [3.452, 9.721, 14.339], [1.946, 2.546, 17.948], [9.722, 7.266, 12.671], [3.604, 7.368, 16.77], [3.993, 5.413, 13.247], [2.677, 2.481, 15.754], [7.583, 9.315, 15.306], [4.315, 9.705, 17.517], [6.731, 6.009, 14.224], [5.747, 0.926, 17.815], [1.104, 8.126, 16.151], [0.605, 3.959, 16.099]]}, "structure_after_r2SCAN": {"cell_angstrom": [10.5, 10.5, 29.0], "elements": "O O O O O O O O Si O Si O O O Si O Si O O Si O Si O O Si Si Si O O O Si O O O Si O Si O O O Si O O O O O O O O Si Si Si Si O Si O O O O Si O O Si O Si O Si O O O Si Si Hf O O Hf Hf O O O O Hf O O O O O Hf O Hf O O O O Hf O O Hf O Hf O Hf O O O O O O Hf O O O O Hf Hf Hf O Hf O O Hf O O O Hf O Hf O O O Hf Hf O O Hf O Hf O O O Hf O Hf O Ca Mg O O O O Ca O Mg Ca Ca O Ca Ca O O", "tags": "0010101011011011001010000001111001010101011010001010001011110011101010112121222212122121111211212112121222112222121121221121221221221121111212111111111111111111", "positions_angstrom": [[5.346, 7.885, 5.774], [6.791, 5.822, 6.174], [7.133, 10.198, 10.833], [0.037, 2.566, 6.99], [5.447, 3.342, 11.861], [3.437, 4.273, 8.409], [8.14, 3.413, 12.085], [1.665, 0.792, 6.021], [3.814, 8.605, 13.105], [6.382, 7.782, 10.119], [1.586, 2.216, 6.784], [7.102, 4.723, 10.03], [9.863, 8.663, 10.75], [2.336, 8.826, 7.52], [7.758, 0.767, 9.799], [2.544, 4.735, 12.818], [7.77, 0.373, 6.622], [4.191, 5.452, 6.15], [7.04, 2.134, 10.18], [1.474, 7.513, 7.996], [4.94, 0.688, 11.877], [8.383, 5.905, 6.444], [7.542, 0.557, 8.218], [5.347, 9.317, 7.97], [9.937, 8.491, 6.234], [5.214, 8.133, 9.085], [2.143, 9.734, 6.159], [0.333, 3.256, 12.254], [5.377, 8.783, 12.312], [3.933, 8.663, 9.889], [10.399, 9.999, 10.268], [5.153, 6.782, 8.169], [8.458, 3.424, 8.309], [2.961, 2.277, 12.335], [2.932, 2.97, 9.224], [1.493, 10.074, 10.063], [5.375, 6.476, 6.572], [7.735, 7.742, 12.514], [8.534, 5.994, 8.069], [2.564, 8.658, 11.998], [9.028, 3.075, 6.811], [7.016, 0.274, 13.491], [9.637, 4.821, 10.375], [8.937, 9.77, 6.323], [9.504, 5.366, 13.07], [9.098, 7.178, 5.697], [3.725, 9.862, 5.718], [1.899, 6.135, 7.217], [9.446, 0.735, 9.956], [8.52, 4.809, 9.179], [6.413, 7.459, 11.71], [2.922, 4.879, 6.978], [5.168, 9.394, 6.341], [10.449, 7.977, 7.688], [10.638, 8.189, 15.382], [0.84, 8.941, 5.455], [5.755, 6.104, 12.186], [1.936, 3.558, 10.341], [9.867, 7.906, 16.778], [1.922, 3.536, 11.989], [6.382, 10.398, 5.908], [2.355, 1.893, 8.17], [2.424, 8.702, 10.399], [4.141, 2.203, 9.944], [6.249, 10.312, 12.227], [8.192, 1.866, 6.114], [4.371, 2.12, 11.541], [2.261, 3.598, 6.186], [1.712, 7.453, 9.606], [8.988, 4.465, 5.959], [9.549, 4.236, 11.961], [6.888, 3.478, 11.066], [4.724, 3.155, 22.97], [0.494, 6.818, 14.623], [3.436, 4.908, 23.34], [6.018, 8.439, 17.402], [2.059, 4.907, 21.87], [0.937, 10.158, 21.573], [8.717, 6.651, 21.379], [8.711, 10.152, 21.378], [4.88, 1.515, 19.49], [4.721, 10.155, 22.97], [6.913, 6.593, 17.778], [6.19, 6.656, 21.572], [5.875, 8.406, 23.391], [7.506, 4.903, 19.823], [3.463, 10.156, 21.387], [6.318, 4.748, 16.877], [1.906, 6.617, 17.872], [1.06, 4.677, 18.046], [7.597, 3.322, 17.624], [8.681, 8.404, 23.331], [7.946, 1.406, 19.625], [2.36, 1.151, 16.129], [2.058, 8.408, 21.871], [9.764, 5.252, 18.709], [3.43, 1.406, 23.341], [3.881, 10.267, 19.37], [2.17, 8.327, 19.809], [4.727, 6.655, 22.968], [9.857, 8.189, 19.371], [7.31, 4.907, 21.865], [4.754, 8.406, 19.279], [11.122, 8.408, 23.395], [5.877, 4.906, 23.392], [3.433, 8.408, 23.343], [2.357, 4.882, 19.746], [4.736, 5.219, 18.711], [9.97, 10.155, 22.962], [3.467, 6.659, 21.386], [0.939, 3.158, 21.574], [6.186, 10.158, 21.575], [4.999, 3.13, 17.273], [9.972, 3.157, 22.963], [3.347, 9.815, 16.105], [1.382, 1.346, 17.936], [5.873, 1.407, 23.394], [3.964, 3.35, 19.163], [8.68, 1.408, 23.327], [11.12, 1.407, 23.391], [0.896, 8.493, 18.154], [7.548, 9.966, 17.551], [8.683, 4.909, 23.34], [7.396, 8.444, 19.724], [7.303, 1.408, 21.862], [8.713, 3.165, 21.379], [8.695, 9.981, 19.206], [0.942, 6.659, 21.578], [11.124, 4.905, 23.393], [2.292, 1.324, 19.72], [2.056, 1.407, 21.869], [9.971, 6.655, 22.965], [7.897, 5.087, 15.641], [6.578, 8.311, 15.547], [7.306, 8.407, 21.861], [3.784, 7.181, 13.764], [3.516, 6.773, 19.245], [2.408, 9.972, 18.001], [10.392, 10.446, 18.162], [3.465, 3.154, 21.388], [8.382, 6.666, 19.229], [6.187, 3.158, 21.574], [8.719, 3.339, 19.206], [10.499, 2.805, 18.388], [2.648, 6.51, 15.603], [9.876, 5.201, 15.082], [4.966, 5.002, 15.215], [9.906, 9.145, 14.336], [3.736, 9.82, 14.122], [2.495, 3.171, 17.833], [9.948, 7.542, 12.643], [4.093, 7.924, 16.753], [4.32, 5.373, 13.231], [3.316, 3.174, 15.738], [8.029, 9.891, 15.203], [4.88, 10.33, 17.334], [6.876, 6.496, 14.33], [6.375, 1.449, 17.826], [1.581, 8.726, 15.974], [1.09, 4.596, 16.075]]}, "run_times": ["melt and quench of 2 cells with the learned potential PET-MAD, 64 runs (160 atoms): 1,933 to 5,438 s each on 4 vCPUs (AMD EPYC, Intel Xeon).", "r²SCAN relaxation, 127 runs (160 atoms): 93 to 488 s each on 16 vCPUs (AMD EPYC, Intel Xeon).", "HSE06 single point, 4 runs (160 atoms): 426 to 916 s each on 16 vCPUs (AMD EPYC, Intel Xeon)."]}